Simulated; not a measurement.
{"formula": "SiC", "space_group": "R3m", "property": "self-trapping of a carrier as a small polaron", "of": {"carrier": "electron"}, "method": {"name": "r²SCAN supercell at one k-point, searched from several distortions in PBEsol, with the carrier's self-interaction avoided by taking its energy from an orbital of the distorted, neutral cell and its forces from a run with a twentieth of it", "program": "VASP 6.6.1, with our DFT code for the permittivities", "known_error": "In 34 cases in oxides and halides, of which only three were free holes, it agreed with measurement on whether a carrier traps itself."}, "notes": ["Only a few of the crystal's bonds and sites were distorted, so a trap elsewhere isn't ruled out.", "The remaining notes are on the crystal's structure and ground state.", "The gap in r²SCAN is typically 20 to 30% too narrow, by our tests."], "values": {"trapping_energy_eV": 0.0}, "structure": {"cell": {"a": 3.079, "c": 52.864}, "sites": [["Si", "3a", 0, 0, 0], ["Si", "3a", 0, 0, 0.0953], ["Si", "3a", 0, 0, 0.2381], ["Si", "3a", 0, 0, 0.381], ["Si", "3a", 0, 0, 0.5238], ["Si", "3a", 0, 0, 0.6191], ["Si", "3a", 0, 0, 0.8095], ["C", "3a", 0, 0, 0.0357], ["C", "3a", 0, 0, 0.131], ["C", "3a", 0, 0, 0.2739], ["C", "3a", 0, 0, 0.4168], ["C", "3a", 0, 0, 0.5595], ["C", "3a", 0, 0, 0.6548], ["C", "3a", 0, 0, 0.8453]], "relaxed_in": "r²SCAN", "starting_structure": "a calculated one from the Materials Project"}, "ground_state": {"method": "r²SCAN", "program": "our DFT code", "energy_above_hull_meV_per_atom": 0, "magnetic_order": "none"}, "notes_on_the_results": {"notes": ["The supercell has 126 atoms, and its images lie 9.2 Å apart. In that cell, at one mean-value k-point, away from Γ, VASP relaxed four starting distortions with PBEsol, in which none bound the electron, and then the likeliest of them with r²SCAN. In r²SCAN, at that k-point, the undistorted cell's lowest empty orbital is 50% on Si and 50% on C, counting only what lies within spheres about the atoms, which would miss much of it if it is s-like.", "No self-trapped electron was found. From the likeliest starting structure it spread too far to count as localised in both functionals, even when the forces that it exerts on the atoms were artificially increased. So the trapping energy is given as 0. A large polaron, wider than the cell, isn't ruled out.", "A starting distortion around a single atom was calculated for Si, and for no other element. A lower state may have been missed, since the starting structures covered three of the seven sites of Si."]}, "run_times": {"this_property": ["Our DFT code, r²SCAN single point (14 atoms, 64 k-points): 6 s on 4 vCPUs (AMD EPYC).", "Our DFT code, r²SCAN DFPT Γ-point phonons, permittivity and Born charges with their ground state (14 atoms, 64 k-points, further k-points of its own for the field's response): 23 s on 16 vCPUs (AMD EPYC)."]}}